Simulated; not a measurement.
{"formula": "CaSi2O5", "space_group": "C2/c", "property": "the elastic constants, and the bulk, shear and Young's moduli", "method": {"name": "small strains, starting from the crystal as relaxed in PBE", "program": "our DFT code", "run_in": "PBE", "as_run": ["Our DFT code strained the relaxed crystal, in PBE."], "by_quantity": ["bulk modulus: PBE, Hill's mean"], "in_general": "The cell is strained slightly along each independent direction, its atoms are relaxed, and the elastic constants are read from the stresses, in the ground state's own method and magnetic order. The moduli are Hill's means for a dense polycrystal at 0 K. They say how a perfect crystal gives at first, and nothing of when it yields or breaks. Our DFT code, VASP or ABINIT gives the forces and stresses, and our own scripts fit the constants to them. Outside our DFT code they also relax the atoms, and they correct VASP's stress for its cutoff."}, "notes": ["Our DFT code strained the relaxed crystal, in PBE."], "caution": "Some of these results are doubtful; see the notes after them.", "values": {"bulk_modulus_in_GPa": 161, "shear_modulus_in_GPa": 76, "Young's_modulus_in_GPa": 198}, "structure": {"cell": {"a": 6.441, "b": 8.465, "c": 6.637, "beta": 113.65}, "sites": [["Ca", "4e", 0, 0.3279, 0.25], ["Si", "4a", 0, 0, 0], ["Si", "4e", 0, 0.6854, 0.25], ["O", "4e", 0, 0.0596, 0.25], ["O", "8f", 0.0948, 0.201, 0.6031], ["O", "8f", 0.1976, 0.4345, 0.911]], "relaxed_in": "PBE", "starting_structure": "a guess that was made from an entry of the Crystallography Open Database, and that a learned potential may have relaxed"}, "notes_on_the_results": {"notes": ["Elastic constants in GPa (atoms relaxed under strains of about 1%, x along a and y in the plane of a and b): C₁₁ = 238, C₁₂ = 83.8, C₁₃ = 84.5, C₂₂ = 374, C₂₃ = 108, C₃₃ = 339, C₄₄ = 33.5, C₅₅ = 101, C₆₆ = 89.1, C₁₅ = 43.1, C₂₅ = 9.0, C₃₅ = −7.0, C₄₆ = 22.4.", "A polycrystal, by Hill's mean: bulk modulus 161 GPa, shear modulus 76.3 GPa, Young's modulus 198 GPa, Poisson's ratio 0.30. The crystal is so anisotropic that the mean is only a rough guide, since Reuss's and Voigt's bounds put the shear modulus between 62.8 and 89.7 GPa."]}, "run_times": {"this_calculation": ["Our DFT code, PBE relaxation in a fixed cell for the elastic constants, 9 runs (16 atoms, 120 k-points): from 6 s (1 step) to 19 s (5 steps) on 16 vCPUs, summing to 1.7 min."]}}